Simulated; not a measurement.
{"title": "HF breaking the Ge–Ge back bond of (*Ge)₂(*GeH)Ge(SH), with a second HF as the proton's relay, on Ge(100)-(2×1), with one SH and one H on each dimer, and every SH on the same side of the row, at site 2", "sort": "cleavage of a back bond", "process": "chemical etching, by neutral molecules or atoms in a vacuum, with no ions, light or solvent", "equation": "(*Ge)₂(*GeH)Ge(SH) + HF(g) + HF(g) → (*Ge)(*GeH)GeF(SH) + *GeH + HF(g)", "notation": "A star marks an atom that is bound to the rest of the solid, a dot a dangling bond, and (g) one molecule or atom in the gas.", "surface": "Ge(100)-(2×1), with one SH and one H on each dimer, and every SH on the same side of the row.", "molecules": ["HF, hydrogen fluoride"], "series": [{"series": "A molecule breaks one of a surface atom's bonds (the etchant: HF; the surface: Ge(100)-(2×1), with one SH and one H on each dimer, and every SH on the same side of the row; the site: 2; the bond: to *Ge (a back bond); the atom's end groups: (SH); the atom's bonds to the solid: 3)", "what_changes": "the proton's relay", "here": "HF"}, {"series": "A molecule breaks one of a surface atom's bonds (the etchant: HF; the proton's relay: HF; the surface: Ge(100)-(2×1), with one SH and one H on each dimer, and every SH on the same side of the row; the site: 2; the atom's end groups: (SH); the atom's bonds to the solid: 3; the kind of bond: one to the solid)", "what_changes": "the bond", "here": "to *Ge (a back bond)"}, {"series": "A molecule breaks one of a surface atom's bonds (the etchant: HF; the proton's relay: HF; the atom's end groups: (SH); the atom's bonds to the solid: 3; the kind of bond: one to the solid)", "what_changes": "the surface and its site, and where an atom has unlike bonds the one that breaks", "here": "Ge(100)-(2×1), with one SH and one H on each dimer, and every SH on the same side of the row; site 2; (*Ge)₂(*GeH)Ge(SH); bond to *Ge (a back bond)"}], "method": {"slab": "The slab was cut from the bulk crystal, with 7 atomic layers and an H-capped back. The lowest 2 layers and their H are held. The best arrangements from annealing with the learned potential PET-MAD-S were at most 0.01 eV lower in DFT. For this record DFT relaxed all but the 32 held atoms of the slab's 84 (Ge₅₆H₂₄S₄), in a periodic cell of 11.31 by 11.31 Å at 90° (1.28 nm²) that is 27.5 Å high.", "dft": "Plane-wave PAW DFT, with a cutoff of 570 eV (around which the plane waves fade out), a 2×2 mesh of k-points shifted from Γ by 0.5 and 0.5 of a step, Gaussian smearing of 0.01 eV and a dipole correction. Each gas is one molecule in a box, at the same cutoff. Structures were converged on r²SCAN+rVV10's own forces, to 0.03 eV/Å unless a doubt says otherwise, by our optimiser, in which a learned potential only chooses the next point. Each energy is then a single point with a search for lower electronic states, magnetic ones included. The values in HSE06-D3(BJ), rev-vdW-DF2, RPBE and ωB97M-V are such single points on r²SCAN+rVV10's structures, and not those methods' own minima or saddles. RPBE has no dispersion term, so can put a state that dispersion binds, as it does a large adsorbed molecule, far too high.", "search": "Paths were searched with the potential PET-MAD (PET-MAD-S 1.6, learned from r²SCAN without spin), with D3(BJ) added. From 2 choices of reacting atoms it relaxed 179 poses with the bonds half made, tried to climb from 26 of them to saddles, and drove the bonds from 16 other starts, and found 29 paths, repeats included. 4 of the lowest paths were then tried in DFT. The record gives one that runs downhill from the gas if there is one, and otherwise the lowest, preferring those without side reactions. Each saddle has a negative curvature in DFT, and was followed down on both sides. A lower path, or another reaction altogether, may exist. Any barrier between the gas and the path's start wasn't searched for in DFT. Beside those counts, a second search from 39 new starts, with another learned potential, offered DFT no further path. The lowest product was also sought by a second search, from new starts.", "zero_point_terms": "They are harmonic, from the vibrations of 14 atoms at and around the reacting bonds, with all the others held.", "warnings": "The optimiser's points go through the program's interface for dynamics, which can warn of a trajectory's energy whenever the search jumps to an unrelated structure. A real change of electronic state at a given structure shows against its single point, and is then listed as a doubt."}, "known_errors": ["Where 17 saddles from the same search were set against experiments, mostly for small molecules on silicon and metals, r²SCAN+rVV10's energy from the gas was off by 0.38 eV on average (70% of their mean size), and too low in 16. Against seven measured activation energies of eliminations from silanes, halodisilanes and germanes in the gas, r²SCAN+rVV10 with zero-point terms was off by 0.18 eV on average (8%), and missed our mark on the changes between like reactions (0.28 eV off, or about 100% of their mean size). On those molecules ωB97M-V (7%) and CCSD(T) (5%) met our marks. The highest step of one atom's removal didn't predict the measured activation energies of eight whole etches of Si and SiO₂, and missed our mark. Three of those, all by halogens or their atoms, had a stage for which no path to a stable product was found, and the other five were off by 0.8 eV on average (about 80%).", "In a random 44 steps with a whole barrier, a harder search from another seed moved that by a mean 0.04 eV (3%), and lowered no highest saddle by over 0.05 eV, but in two it found only a barrier 0.3 or 0.5 eV (5 or 48%) higher. Of eight with a partial or stray path, it lowered one by 1.05 eV (75% of those barriers' mean). Of 11 with no barrier, it gave a saddle in one. ", "Energies are electronic ones, extrapolated to no smearing, with no zero-point, thermal or entropy terms and no spin–orbit coupling. They hold for this slab and coverage, and the slab's size wasn't varied for this case."], "reacting_bonds": {"mechanism_searched": "The reacting Ge atom gains F, and the Ge atom from which it parts gains H. The proton goes by way of a second HF, which takes it and gives up one of its own.", "site_and_mechanism": "by a relay", "bonds_to_form": ["Ge49–F85", "F87–H86", "Ge42–H88"], "bonds_to_break": ["F85–H86", "F87–H88", "Ge49–Ge42"]}, "outcome": "Two saddles were found on the path.", "values": [{"quantity": "barrier", "definition": "The energy of saddle 1 less that of the adsorbed complex. It's the path's largest rise from a minimum to a later saddle. The path itself starts 0.12 eV above the latter, and no barrier between those two was calculated.", "eV": {"r²SCAN+rVV10": 1.5, "HSE06-D3(BJ)": 1.7, "rev-vdW-DF2": 1.4, "RPBE": 1.62, "ωB97M-V": 1.71}, "agreement": "The slab's 4 methods with dispersion span 0.31 eV, or 21% of r²SCAN+rVV10's value.", "zero_point_term_to_add_eV": {"r²SCAN+rVV10": -0.16}}, {"quantity": "saddle's energy from the gas", "definition": "The energy of saddle 1 less that of the reactants apart. It's negative where the saddle lies below the gas's level.", "eV": {"r²SCAN+rVV10": 0.46, "HSE06-D3(BJ)": 0.84, "rev-vdW-DF2": 0.5, "RPBE": 1.39, "ωB97M-V": 0.78}, "agreement": "The slab's 4 methods with dispersion agree on the sign, and span 0.38 eV, or 83% of r²SCAN+rVV10's value. RPBE, without dispersion, has the same sign as r²SCAN+rVV10.", "zero_point_term_to_add_eV": {"r²SCAN+rVV10": -0.04}}, {"quantity": "reverse barrier", "definition": "The energy of saddle 1 less that of the path's end. It's the largest such rise on the way back from the path's end.", "eV": {"r²SCAN+rVV10": 0.55, "HSE06-D3(BJ)": 0.59, "rev-vdW-DF2": 0.46, "RPBE": 0.63, "ωB97M-V": 0.73}, "agreement": "The slab's 4 methods with dispersion span 0.27 eV, or 49% of r²SCAN+rVV10's value.", "zero_point_term_to_add_eV": {"r²SCAN+rVV10": -0.11}}, {"quantity": "adsorption energy", "definition": "The energy of the adsorbed complex less that of the reactants apart. It's negative where the gas binds, before it reacts. Only places near the reacting sites were searched.", "eV": {"r²SCAN+rVV10": -1.04, "HSE06-D3(BJ)": -0.86, "rev-vdW-DF2": -0.9, "RPBE": -0.23, "ωB97M-V": -0.93}, "agreement": "The slab's 4 methods with dispersion agree on the sign, and span 0.18 eV, or 17% of r²SCAN+rVV10's value. RPBE, without dispersion, has the same sign as r²SCAN+rVV10.", "zero_point_term_to_add_eV": {"r²SCAN+rVV10": 0.13}}, {"quantity": "reaction energy", "definition": "The energy of the products apart less that of the reactants apart. It's negative where the step releases energy. The surface after was relaxed from this path's end, and may not be in its lowest form.", "eV": {"r²SCAN+rVV10": 0.43, "HSE06-D3(BJ)": 0.68, "rev-vdW-DF2": 0.49, "RPBE": 0.86, "ωB97M-V": 0.53}, "agreement": "The slab's 4 methods with dispersion agree on the sign, and span 0.25 eV, or 58% of r²SCAN+rVV10's value. RPBE, without dispersion, has the same sign as r²SCAN+rVV10.", "zero_point_term_to_add_eV": {"r²SCAN+rVV10": 0.0}}, {"quantity": "reaction energy to the lowest product found", "definition": "The same equation's energy, to the lowest product of a separate search over sites and conformers, which a learned potential proposed and DFT relaxed. No path to that product was calculated. This case's series take this value. Its route or site: by a relay. In it Ge41 is bonded to H88, Ge36, Ge33 and Ge56; Ge49 is bonded to F85, S73, Ge52 and Ge42; F85 is bonded to Ge49; H88 is bonded to Ge41.", "eV": {"r²SCAN+rVV10": 0.13, "HSE06-D3(BJ)": 0.38, "rev-vdW-DF2": 0.23, "RPBE": 0.65, "ωB97M-V": 0.2}, "agreement": "The slab's 4 methods with dispersion agree on the sign, and span 0.25 eV, or 192% of r²SCAN+rVV10's value. RPBE, without dispersion, has the same sign as r²SCAN+rVV10."}, {"quantity": "reaction energy before anything leaves", "definition": "The energy of the path's end less that of the reactants apart.", "eV": {"r²SCAN+rVV10": -0.09, "HSE06-D3(BJ)": 0.25, "rev-vdW-DF2": 0.04, "RPBE": 0.77, "ωB97M-V": 0.05}, "agreement": "The slab's 4 methods with dispersion disagree on the sign, and span 0.34 eV. RPBE, without dispersion, has the opposite sign to r²SCAN+rVV10.", "zero_point_term_to_add_eV": {"r²SCAN+rVV10": 0.07}}, {"quantity": "desorption energy of what leaves", "definition": "The energy of the products apart less that of the path's end. It includes the surface's relaxation afterwards, and no barrier to it was searched for. In r²SCAN+rVV10 its surface after the step lies 0.30 eV above the lowest product found, so a better way to the gas may need up to that much less.", "eV": {"r²SCAN+rVV10": 0.52, "HSE06-D3(BJ)": 0.43, "rev-vdW-DF2": 0.45, "RPBE": 0.09, "ωB97M-V": 0.48}, "agreement": "The slab's 4 methods with dispersion agree on the sign, and span 0.09 eV, or 17% of r²SCAN+rVV10's value. RPBE, without dispersion, has the same sign as r²SCAN+rVV10.", "zero_point_term_to_add_eV": {"r²SCAN+rVV10": -0.08}}], "rate_constants": {"about": "log₁₀ of rates in s⁻¹ over one saddle at one site, by harmonic transition-state theory. Each takes its method's energies, and r²SCAN+rVV10's quantum vibrations of the atoms that the zero-point terms cover, with those under 50 cm⁻¹ raised to that. The spread is that of the methods with dispersion. It isn't the whole error, since tunnelling, other paths, anharmonic motion and the other atoms' entropy are left out. None is given where a barrier is too low for the theory, or from a molecule that the method binds by under 3kT. They haven't been checked against measurements, and aren't rates of growth or etching.", "tables": [{"of": "From the adsorbed complex over saddle 1. The molecule can desorb instead, so this doesn't rank gases by how readily they react.", "rates": [{"celsius": 25, "log10_per_second": {"r²SCAN+rVV10": -10.0, "HSE06-D3(BJ)": -13.4, "rev-vdW-DF2": -8.3, "RPBE": -12.1, "ωB97M-V": -13.6}, "spread_in_decades": 5.3}, {"celsius": 250, "log10_per_second": {"r²SCAN+rVV10": -0.2, "HSE06-D3(BJ)": -2.2, "rev-vdW-DF2": 0.8, "RPBE": null, "ωB97M-V": -2.2}, "spread_in_decades": 3.0}, {"celsius": 600, "log10_per_second": {"r²SCAN+rVV10": 5.0, "HSE06-D3(BJ)": 3.8, "rev-vdW-DF2": 5.6, "RPBE": null, "ωB97M-V": 3.8}, "spread_in_decades": 1.8}]}, {"of": "Backwards from the path's end over saddle 1. The molecule can desorb instead, so this doesn't rank gases by how readily they react.", "rates": [{"celsius": 25, "log10_per_second": {"r²SCAN+rVV10": 5.2, "HSE06-D3(BJ)": 4.5, "rev-vdW-DF2": 6.8, "RPBE": null, "ωB97M-V": 2.2}, "spread_in_decades": 4.6}, {"celsius": 250, "log10_per_second": {"r²SCAN+rVV10": 8.5, "HSE06-D3(BJ)": 8.1, "rev-vdW-DF2": 9.4, "RPBE": null, "ωB97M-V": 6.8}, "spread_in_decades": 2.6}, {"celsius": 600, "log10_per_second": {"r²SCAN+rVV10": 10.3, "HSE06-D3(BJ)": 10.0, "rev-vdW-DF2": 10.8, "RPBE": null, "ωB97M-V": 9.3}, "spread_in_decades": 1.5}]}]}, "notes": ["Where two minima follow each other on the path, the saddle between them wasn't located. They can differ in conformation or in bonding."], "states": {"about": "All of these are r²SCAN+rVV10's, unless a key names another method. An atom's number is its place in the cell, and a bonded neighbour is any atom within about 1.3 times the sum of the covalent radii, which at a saddle can be a mere contact. Energies count from the surface before the step, with any arriving gas far away. An imaginary wavenumber is from DFT's curvature along a direction that the optimiser's model gave, so its size is a lower limit. Stiff vibrations are the harmonic ones above 1300 cm⁻¹, of the atoms around the reacting bonds alone. Bader's charges are left out where their basins were doubtful, and on a slab with covalent bonds between like atoms, where their signs can mislead. Löwdin's are on another scale, and are too positive by the electrons that their orbitals miss, as their mean shows. A slab's gap and edges are those of the whole thin slab at its k-points, surface states and underside included, so they aren't the material's own. Those points omit Γ, so they can overstate even the slab's gap, and serve only to compare states. Where a molecule has no bound empty level, its LUMO is a state of its box. The dipole is the whole cell's, and is positive where its positive end is on top.", "in_order": [{"state": "the surface before the step", "is": "a minimum", "lengths_Å": {"Ge49–Ge42": 2.45}, "stiff_vibrations_per_cm": [2068, 2657], "bonded_neighbours_Å": {"Ge42": "Ge37 2.45, Ge50 2.45, Ge49 2.45, Ge34 2.47", "Ge49": "S73 2.26, Ge42 2.45, Ge41 2.46, Ge52 2.50"}, "loewdin_charges_e": {"Ge42": -0.01, "Ge49": 0.19, "mean of all atoms": 0.03}, "gap_eV": {"r²SCAN+rVV10": 1.38, "HSE06-D3(BJ)": 1.78}, "band_edges_from_the_vacuum_eV": {"r²SCAN+rVV10": {"highest_filled": -5.39, "lowest_empty": -4.02}, "HSE06-D3(BJ)": {"highest_filled": -5.61, "lowest_empty": -3.83}}, "dipole_e_Å": -0.36}, {"state": "the first arriving gas", "is": "a molecule of HF", "lengths_Å": {"F85–H86": 0.92}, "stiff_vibrations_per_cm": [4095], "bonded_neighbours_Å": {"F85": "H86 0.92", "H86": "F85 0.92"}, "loewdin_charges_e": {"F85": -0.46, "H86": 0.53, "mean of all atoms": 0.04}, "homo_lumo_gap_eV": {"r²SCAN+rVV10": 9.73, "HSE06-D3(BJ)": 10.74}}, {"state": "the second arriving gas", "is": "a molecule of HF", "lengths_Å": {"F87–H88": 0.92}, "stiff_vibrations_per_cm": [4095], "bonded_neighbours_Å": {"F87": "H88 0.92", "H88": "F87 0.92"}, "loewdin_charges_e": {"F87": -0.46, "H88": 0.53, "mean of all atoms": 0.04}, "homo_lumo_gap_eV": {"r²SCAN+rVV10": 9.73, "HSE06-D3(BJ)": 10.74}}, {"state": "the adsorbed complex", "is": "a minimum off the path, the lowest that was found with the gas whole, which may lie at another site", "energy_eV": -1.04, "lengths_Å": {"F87–H86": 3.28, "F85–H86": 0.96, "F87–H88": 0.96, "H86–S73": 2.04, "H88–S75": 2.07}, "stiff_vibrations_per_cm": [2065, 2619, 3180, 3278], "bonded_neighbours_Å": {"S73": "H74 1.35, Ge49 2.28", "S75": "H76 1.35, Ge50 2.29", "F85": "H86 0.96", "H86": "F85 0.96", "F87": "H88 0.96", "H88": "F87 0.96"}, "loewdin_charges_e": {"S73": -0.18, "S75": -0.19, "F85": -0.47, "H86": 0.43, "F87": -0.47, "H88": 0.43, "mean of all atoms": 0.03}, "gap_eV": {"r²SCAN+rVV10": 1.38, "HSE06-D3(BJ)": 1.78}, "dipole_e_Å": -0.24}, {"state": "the path's start", "is": "a minimum", "energy_eV": -0.92, "lengths_Å": {"Ge49–F85": 2.91, "F87–H86": 1.52, "Ge42–H88": 3.54, "F85–H86": 0.96, "F87–H88": 0.99, "Ge49–Ge42": 2.47}}, {"state": "saddle 1", "is": "a saddle", "energy_eV": 0.46, "lengths_Å": {"Ge49–F85": 3.58, "F87–H86": 1.31, "Ge42–H88": 1.74, "F85–H86": 1.02, "F87–H88": 1.51, "Ge49–Ge42": 2.83}, "angles_deg": {"H86–F85–Ge49": 54, "Ge42–Ge49–F85": 104, "F85–H86–F87": 178, "H88–F87–H86": 121, "F87–H88–Ge42": 138, "Ge49–Ge42–H88": 40}, "imaginary_wavenumber_per_cm": 676, "stiff_vibrations_per_cm": [2073, 2332, 2664], "bonded_neighbours_Å": {"Ge42": "H88 1.74, Ge50 2.44, Ge37 2.45, Ge34 2.48, Ge49 2.83", "Ge49": "H88 1.86, S73 2.22, Ge41 2.47, Ge52 2.49, Ge42 2.83", "F85": "H86 1.02", "H86": "F85 1.02", "F87": "none", "H88": "Ge42 1.74, Ge49 1.86"}, "loewdin_charges_e": {"Ge42": 0.07, "Ge49": 0.31, "F85": -0.51, "H86": 0.44, "F87": -0.55, "H88": 0.16, "mean of all atoms": 0.03}, "gap_eV": {"r²SCAN+rVV10": 1.35, "HSE06-D3(BJ)": 1.75}, "dipole_e_Å": -0.49}, {"state": "intermediate 1", "is": "a minimum", "energy_eV": 0.2, "lengths_Å": {"Ge49–F85": 3.47, "F87–H86": 1.13, "Ge42–H88": 1.64, "F85–H86": 1.14, "F87–H88": 2.36, "Ge49–Ge42": 3.26}, "other_bonds_since_the_reactants": "Ge49–H88 formed"}, {"state": "intermediate 2", "is": "a minimum", "energy_eV": 0.15, "lengths_Å": {"Ge49–F85": 2.91, "F87–H86": 1.13, "Ge42–H88": 1.66, "F85–H86": 1.14, "F87–H88": 2.67, "Ge49–Ge42": 3.24}, "other_bonds_since_the_reactants": "Ge49–H88 formed"}, {"state": "saddle 2", "is": "a saddle", "energy_eV": 0.23, "lengths_Å": {"Ge49–F85": 2.25, "F87–H86": 1.03, "Ge42–H88": 1.64, "F85–H86": 1.29, "F87–H88": 2.82, "Ge49–Ge42": 3.25}, "angles_deg": {"H86–F85–Ge49": 113, "Ge42–Ge49–F85": 74, "F85–H86–F87": 175, "H88–F87–H86": 54, "F87–H88–Ge42": 88, "Ge49–Ge42–H88": 14}, "imaginary_wavenumber_per_cm": 81, "stiff_vibrations_per_cm": [1734, 2062, 2124, 2665], "bonded_neighbours_Å": {"Ge42": "H88 1.64, Ge37 2.43, Ge50 2.44, Ge34 2.46", "Ge49": "H88 1.71, S73 2.22, F85 2.25, Ge41 2.43, Ge52 2.56", "F85": "Ge49 2.25", "H86": "F87 1.03", "F87": "H86 1.03", "H88": "Ge42 1.64, Ge49 1.71"}, "loewdin_charges_e": {"Ge42": 0.19, "Ge49": 0.51, "F85": -0.56, "H86": 0.45, "F87": -0.51, "H88": -0.06, "mean of all atoms": 0.03}, "gap_eV": {"r²SCAN+rVV10": 1.23, "HSE06-D3(BJ)": 1.64}, "dipole_e_Å": -0.49}, {"state": "the path's end", "is": "a minimum", "energy_eV": -0.09, "lengths_Å": {"Ge49–F85": 1.81, "F87–H86": 0.95, "Ge42–H88": 1.54, "F85–H86": 1.55, "F87–H88": 2.87, "Ge49–Ge42": 3.67}, "stiff_vibrations_per_cm": [2036, 2081, 2669, 3428], "bonded_neighbours_Å": {"Ge42": "H88 1.54, Ge37 2.43, Ge34 2.44, Ge50 2.45", "Ge49": "F85 1.81, S73 2.27, Ge52 2.49, Ge41 2.55", "F85": "Ge49 1.81", "H86": "F87 0.95", "F87": "H86 0.95", "H88": "Ge42 1.54"}, "loewdin_charges_e": {"Ge42": 0.09, "Ge49": 0.65, "F85": -0.47, "H86": 0.48, "F87": -0.48, "H88": -0.06, "mean of all atoms": 0.03}, "gap_eV": {"r²SCAN+rVV10": 1.33, "HSE06-D3(BJ)": 1.73}, "dipole_e_Å": -0.39}, {"state": "the surface after the step", "is": "a minimum", "lengths_Å": {"Ge49–F85": 1.77, "Ge42–H88": 1.53, "Ge49–Ge42": 3.67}, "stiff_vibrations_per_cm": [2066, 2076, 2668], "bonded_neighbours_Å": {"Ge42": "H88 1.53, Ge37 2.42, Ge34 2.43, Ge50 2.44", "Ge49": "F85 1.77, S73 2.27, Ge52 2.48, Ge41 2.56", "F85": "Ge49 1.77", "H88": "Ge42 1.53"}, "loewdin_charges_e": {"Ge42": 0.09, "Ge49": 0.69, "F85": -0.49, "H88": -0.05, "mean of all atoms": 0.03}, "gap_eV": {"r²SCAN+rVV10": 1.36, "HSE06-D3(BJ)": 1.76}, "band_edges_from_the_vacuum_eV": {"r²SCAN+rVV10": {"highest_filled": -5.43, "lowest_empty": -4.07}, "HSE06-D3(BJ)": {"highest_filled": -5.66, "lowest_empty": -3.9}}, "dipole_e_Å": -0.36}, {"state": "the leaving gas", "is": "a molecule of HF", "lengths_Å": {"F87–H86": 0.92}, "stiff_vibrations_per_cm": [4093], "bonded_neighbours_Å": {"H86": "F87 0.92", "F87": "H86 0.92"}, "loewdin_charges_e": {"H86": 0.53, "F87": -0.46, "mean of all atoms": 0.04}, "homo_lumo_gap_eV": {"r²SCAN+rVV10": 9.74, "HSE06-D3(BJ)": 10.74}}]}, "structures": {"about": "Positions in Å of the reacting groups and the atoms that hold them, with the vacuum along +z. The minima and saddles are r²SCAN+rVV10's. The slab is periodic in its plane, so two bonded atoms may be printed a cell apart.", "the path's start": "Ge34 5.64 8.49 12.74; Ge37 8.49 5.65 12.45; Ge41 4.33 4.16 14.01; Ge42 7.13 6.95 14.01; Ge49 6.27 5.02 15.27; Ge50 9.05 7.91 15.19; Ge52 8.04 3.27 15.23; S73 6.10 5.16 17.53; F85 4.28 7.09 15.73; H86 4.83 7.73 16.17; F87 5.65 8.80 16.88; H88 6.62 8.72 17.04", "saddle 1": "Ge34 5.63 8.53 12.68; Ge37 8.48 5.60 12.46; Ge41 4.29 4.12 14.03; Ge42 7.21 7.08 13.93; Ge49 6.22 4.86 15.38; Ge50 9.04 7.97 15.27; Ge52 8.10 3.24 15.23; S73 6.12 5.20 17.57; F85 2.92 5.87 16.35; H86 3.64 6.47 15.95; F87 4.56 7.23 15.41; H88 5.87 6.64 14.95", "saddle 2": "Ge34 5.61 8.54 12.70; Ge37 8.50 5.62 12.45; Ge41 4.25 4.10 13.97; Ge42 7.33 7.22 13.86; Ge49 5.93 4.83 15.57; Ge50 9.14 8.01 15.28; Ge52 7.97 3.31 15.33; S73 5.77 4.82 17.78; F85 4.51 6.57 15.67; H86 5.09 7.67 16.00; F87 5.58 8.56 16.19; H88 6.71 6.25 15.03", "the path's end": "Ge34 5.64 8.57 12.64; Ge37 8.49 5.64 12.42; Ge41 4.29 4.10 14.18; Ge42 7.17 7.10 13.84; Ge49 6.08 4.33 15.99; Ge50 9.00 7.92 15.25; Ge52 8.16 3.15 15.33; S73 5.70 3.21 17.93; F85 6.19 5.93 16.84; H86 5.69 7.36 16.53; F87 5.41 8.24 16.29; H88 6.22 6.11 14.53"}, "run_times": ["search for the step's paths with the learned potential PET-MAD and D3(BJ) (88 atoms): 1,912 s on 16 vCPUs (Intel Xeon).", "starts for a second search with the learned potential PET-MAD and D3(BJ) (88 atoms): 259 s on 8 vCPUs (AMD EPYC).", "searches for saddles and their ends with a learned potential, and not DFT (88 atoms): 155 s on one shared H100.", "r²SCAN+rVV10 relaxation, with the learned potential PET-MAD choosing the steps, 14 runs (84 to 88 atoms): 56 to 302 s each on 16 vCPUs (AMD EPYC, Intel Xeon).", "r²SCAN+rVV10 single point, with a search for lower electronic states, 20 runs (84 to 88 atoms): 129 to 432 s each on 16 vCPUs (AMD EPYC, Intel Xeon).", "r²SCAN+rVV10 relaxation of a molecule in the DFT code, with the learned potential PET-MAD choosing the steps, 2 runs (2 atoms): 11 to 12 s each on 8 vCPUs (AMD EPYC).", "r²SCAN+rVV10 single point of a molecule in the DFT code, with a search for lower electronic states, 2 runs (2 atoms): 13 to 17 s each on 8 vCPUs (AMD EPYC).", "r²SCAN+rVV10 search for saddles and their ends in the DFT code, with the learned potential PET-MAD choosing the steps (88 atoms): 2,006 s on 16 vCPUs (AMD EPYC).", "search for the lowest product with the learned potential PET-MAD and D3(BJ), 2 runs (86 to 88 atoms): 209 to 227 s each on 16 vCPUs (AMD EPYC, Intel Xeon).", "first guesses at the step's saddles with the learned potential PET-MAD and D3(BJ) (86 atoms): 223 s on 16 vCPUs (AMD EPYC).", "relaxations with a learned potential, and not DFT (86 atoms): 30 s on one shared H100.", "checks of the proposed structures with the learned potential PET-MAD and D3(BJ) (86 atoms): 16 s on 8 vCPUs (Intel Xeon).", "rev-vdW-DF2 single point, with a search for lower electronic states, 2 runs (84 to 86 atoms): 185 to 212 s each on 16 vCPUs (Intel Xeon).", "RPBE single point, with a search for lower electronic states, 2 runs (84 to 86 atoms): 124 to 129 s each on 16 vCPUs (AMD EPYC, Intel Xeon).", "HSE06-D3(BJ) single point, with a search for lower electronic states (86 atoms): 28 s on one H100.", "ωB97M-V single point, with a search for lower electronic states (86 atoms): 75 s on one H100.", "rev-vdW-DF2 single point of a molecule in the DFT code, with a search for lower electronic states, 2 runs (2 atoms): 9 to 10 s each on 8 vCPUs (AMD EPYC).", "RPBE single point of a molecule in the DFT code, with a search for lower electronic states, 2 runs (2 atoms): 6 s each on 8 vCPUs (AMD EPYC, AMD EPYC 9755).", "HSE06-D3(BJ) single point of a molecule in the DFT code, with a search for lower electronic states, 2 runs (2 atoms): 12 to 15 s each on 8 vCPUs (AMD EPYC, AMD EPYC 9755).", "ωB97M-V single point of a molecule in the DFT code, with a search for lower electronic states, 2 runs (2 atoms): 30 to 54 s each on 8 vCPUs (AMD EPYC, AMD EPYC 9755).", "HSE06-D3(BJ) single point, with a search for lower electronic states (84 atoms): 885 s on 16 vCPUs (AMD EPYC).", "ωB97M-V single point, with a search for lower electronic states (84 atoms): 6,682 s on 16 vCPUs (AMD EPYC 9755).", "rev-vdW-DF2 single points on 5 structures in the DFT code, with a search for lower electronic states (88 atoms): 746 s on 16 vCPUs (AMD EPYC).", "RPBE single points on 5 structures in the DFT code, with a search for lower electronic states (88 atoms): 481 s on 16 vCPUs (AMD EPYC).", "HSE06-D3(BJ) single points on 5 structures in the DFT code, with a search for lower electronic states (88 atoms): 137 s on one H100.", "ωB97M-V single points on 5 structures in the DFT code, with a search for lower electronic states (88 atoms): 392 s on one H100.", "r²SCAN+rVV10 force constants by finite differences in the DFT code, 6 runs (84 to 88 atoms): 770 to 4,186 s each on 16 vCPUs (AMD EPYC, Intel Xeon).", "r²SCAN+rVV10 force constants by finite differences in the DFT code, 2 runs (2 atoms): 25 to 35 s each on 8 vCPUs (AMD EPYC, AMD EPYC 9755)."]}